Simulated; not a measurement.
{"formula": "Ti3CSe3", "space_group": "P2_1/m", "property": "optical response and colour of a metal", "method": {"name": "r²SCAN", "program": "dft", "known_error": "In our tests on 21 metals, its reflectance near 633 nm missed the measured one by 4 percentage points in the median, but by 19 to 28 in copper, TiN and AuAl₂, and in an earlier test by 38 in VN."}, "notes": ["The spectrum is that of independent particles, without local fields or spin–orbit coupling. The free electrons' damping isn't calculated, but taken as 0.1 eV. The transitions between bands are smeared by 0.1 eV, and their lifetimes, which would smooth peaks and dips, are left out.", "A reflectance is a flat surface's at normal incidence, and the colour is that of its mirror reflection in daylight. They and ε are means over polarisations. The film is free-standing and has that mean ε, and the sunlight is AM1.5G. The sphere is far smaller than the wavelength, and a value for a range is a mean over photon energy. The dip is the lowest clear local minimum from 390 to 750 nm, and its place is only rough.", "The lowest plasmon is taken as the first energy at which ε₁ rises through zero with an ε₂ under 2, or under 5 if that zero is sharp. The strongest peak of energy loss can lie far higher. Over 8 eV ε₁ often grazes zero, so the plasmon can be many eV wide, and another zero could have counted. Its energy hasn't been tested against measurement."], "caution": "Some of these results are doubtful; see the notes after them.", "structure": {"cell": {"a": 7.152, "b": 3.372, "c": 9.93, "beta": 91.09}, "sites": [["Ti", "2e", 0.0948, 0.25, 0.3961], ["Ti", "2e", 0.114, 0.25, 0.8294], ["Ti", "2e", 0.6925, 0.25, 0.3818], ["C", "2e", 0.1145, 0.25, 0.6174], ["Se", "2e", 0.1369, 0.25, 0.1307], ["Se", "2e", 0.6224, 0.25, 0.6254], ["Se", "2e", 0.6304, 0.25, 0.1335]], "relaxed_in": "r²SCAN", "starting_structure": "a calculated one from the Alexandria database"}, "values": {"unscreened_plasma_energy_of_free_electrons_eV": 1.78, "least_unscreened_plasma_energy_over_polarisations_eV": 0.51, "polarisation_of_plasmon_and_onset": "in the direction in which the crystal conducts best", "lowest_plasmon_eV": 20.6, "interband_onset_eV": null, "reflectance_percent": {"450 nm": 37, "550 nm": 37, "633 nm": 38, "650 nm": 38}, "permittivity_at_633_nm": {"ε1": 8.2, "ε2": 11}, "dip_in_reflectance": {"wavelength_nm": 430, "reflectance_percent": 36}, "interband_ε2": {"0.5 eV": 11, "0.75 eV": 9.7, "1 eV": 16, "1.25 eV": 22, "1.5 eV": 16, "2 eV": 11, "3 eV": 9.9, "5 eV": 9.9}, "colour_CIELAB": {"L*": 68, "a*": 0, "b*": 0, "C*": 1}, "sunlight_absorbed_by_an_opaque_piece_percent": 56, "daylight_through_a_10_nm_film_percent": 36, "width_of_hyperbolic_range_eV": 0.36, "absorption_of_a_small_sphere_in_water_um2_per_um3": {"400 to 700 nm": 13, "700 to 1350 nm": 5.9}, "mean_interband_ε2_from_800_to_2500_nm": 15}, "ground_state": {"method": "r²SCAN", "program": "dft", "energy_above_hull_meV_per_atom": 32, "magnetic_order": "none"}, "notes_on_the_results": {"notes": ["The free electrons' plasma energy is 1.78 eV (2.9 along b, 0.9 nearly perpendicular to the ab plane and 0.5 at 6° from a). The plasmon is given for light polarised in the direction in which the crystal conducts best. That polarisation's ε₁ first rises through zero at 0.83 eV, but with an ε₂ of 15 that is too damped to count as a plasmon. The lowest zero that is sharp, or has little loss, is the plasmon at 20.60 eV.", "Up to 8 eV, the mean ε₂ of the transitions between bands has local peaks of 22 at 1.2 eV and 12 at 4.3 eV. For light polarised in the direction in which the crystal conducts best, the ε₂ of the transitions between bands is already over 1 at 0.3 eV, the lowest energy that is looked at, so no onset is given. A clear window, in which it stays under 1 just above the plasmon, is looked for only where the plasmon lies under 5 eV.", "At 633 nm, by axis, ε is 2.4 + 7.5i along b, 4.9 + 9.1i at 40° from c and 17 + 17i at 39° from a. Depending on the polarisation, the reflectance runs from 32 to 47%, a contrast of 14 points by the unrounded values.", "The absorption of a small sphere of it in water has no strong, clear peak between 0.5 and 5 eV, but rises to 49 μm² per μm³ by 5 eV. The sphere's plasmon needs ε₁ near −3.5 and a small ε₂.", "From 0.3 eV, the lowest energy that is looked at, to 0.66 eV the crystal is hyperbolic: ε₁ is negative for one polarisation and positive for another, and in both larger in size than ε₂. The loss matters least at 0.33 eV, where ε is −119 + 52i along b and 23 + 10i at 31° from a. Its upper end is set by the negative ε₁, and just beyond it ε is −14 + 14i along b.", "Its free electrons move almost only along one direction. Such a metal often opens a gap by a Peierls distortion, which needs a larger cell or less symmetry than the relaxation allows."]}, "run_times": {"this_property": ["r²SCAN single point with independent-particle optics (14 atoms, 264 k-points, 132-point k-mesh for the optics, 190 bands, k·p interpolation between the k-points): 45 s on 16 vCPUs (AMD EPYC)."]}}